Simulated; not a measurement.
{"material": "amorphous Sn₆₈In₁₈W₈Zn₆ oxide", "nominal_atomic_percent": {"In": 6.14, "O": 65.87, "Sn": 23.21, "W": 2.73, "Zn": 2.05}, "how_its_cells_were_made": "The learned potential PET-MAD-S 1.6 cooled 6 melts of about 99 atoms (starting temperature 3200 to 3600 K) at 70 to 79 K/ps, with its pressure corrected to DFT's, to 45% of their starting temperature, and then to 300 K in a few ps. VASP, in r²SCAN+rVV10 without spin, then relaxed each glass's atoms and volume at 0 K. Springs kept the hot anions from pairing. So fast a quench leaves more disorder than a real glass has, and the composition may really crystallise or unmix.", "cell": "Number 5 of 6. One cell's values scatter about the glass's.", "atoms_in_the_cell": {"In": 6, "O": 66, "Sn": 23, "W": 3, "Zn": 2}, "structure": {"method": "A learned potential's quench, last relaxed in r²SCAN+rVV10 by our DFT code.", "cubic_cell_side_angstrom": 10.808, "positions_angstrom": {"In": [[8.71, 4.07, 5.5], [2.72, 7.05, 6.89], [9.35, 10.67, 6.6], [8.21, 5.96, 1.48], [8.43, 8.86, 3.36], [5.2, 3.02, 0.24]], "O": [[5.42, 0.93, 0.6], [9.9, 7.18, 2.69], [7.23, 2.57, 5.32], [10.07, 9.66, 1.94], [1.77, 4.82, 0.0], [4.26, 9.56, 5.6], [1.38, 0.79, 3.39], [0.25, 4.25, 8.47], [7.42, 5.21, 4.34], [9.61, 9.0, 7.78], [4.01, 6.96, 0.5], [7.69, 10.03, 9.73], [2.74, 8.93, 7.98], [4.93, 9.28, 2.32], [4.65, 1.49, 6.35], [6.87, 10.26, 4.14], [2.89, 4.81, 7.32], [6.84, 2.1, 2.46], [3.03, 0.43, 9.26], [7.54, 10.08, 1.5], [0.79, 2.64, 2.01], [4.63, 4.13, 4.55], [8.4, 1.39, 10.4], [8.32, 3.22, 7.63], [10.11, 5.79, 5.29], [6.75, 8.08, 7.55], [1.13, 2.22, 9.89], [3.79, 6.68, 8.8], [4.12, 4.05, 9.55], [2.6, 6.91, 4.84], [1.96, 9.56, 0.27], [1.24, 7.43, 10.09], [10.12, 6.1, 0.33], [9.06, 6.5, 8.28], [2.82, 1.26, 1.04], [1.69, 7.24, 2.08], [7.23, 7.25, 10.68], [5.78, 7.84, 4.72], [3.76, 3.75, 1.74], [2.23, 2.86, 4.77], [9.22, 4.21, 2.3], [10.42, 1.3, 7.66], [10.26, 2.74, 5.02], [5.21, 10.23, 7.9], [4.46, 1.41, 3.41], [2.41, 2.32, 7.49], [1.37, 4.95, 2.86], [4.91, 6.24, 6.54], [0.73, 6.84, 7.43], [9.26, 1.21, 1.87], [7.09, 7.38, 2.45], [7.37, 0.21, 6.86], [5.39, 3.81, 7.16], [1.66, 0.1, 6.21], [6.01, 1.93, 9.08], [6.87, 4.23, 0.69], [10.74, 0.22, 10.61], [4.45, 6.47, 2.98], [9.5, 8.74, 10.56], [9.63, 3.58, 10.66], [0.31, 8.26, 5.05], [10.03, 10.76, 4.59], [6.48, 5.51, 8.94], [8.4, 8.55, 5.43], [2.44, 9.31, 3.3], [4.95, 9.12, 10.36]], "Sn": [[6.36, 9.35, 6.05], [6.57, 2.08, 7.13], [2.18, 3.71, 8.97], [0.03, 6.13, 9.16], [1.15, 10.0, 4.54], [5.63, 5.86, 4.64], [10.4, 1.65, 3.4], [5.9, 0.26, 2.54], [3.98, 8.34, 3.93], [3.45, 10.73, 7.12], [3.02, 5.66, 1.7], [5.74, 7.93, 1.04], [0.7, 6.58, 3.91], [2.73, 2.29, 2.89], [9.81, 7.45, 6.46], [3.12, 8.27, 9.88], [8.19, 2.81, 1.15], [3.64, 3.26, 6.11], [5.82, 0.03, 9.66], [0.19, 4.35, 1.22], [8.04, 8.13, 9.01], [9.74, 2.62, 8.93], [0.22, 8.06, 1.01]], "W": [[1.83, 0.58, 10.57], [9.01, 10.51, 0.4], [4.96, 5.33, 8.21]], "Zn": [[0.89, 2.03, 6.24], [5.91, 2.81, 3.98]]}}, "density": {"method": "The volume that VASP's r²SCAN+rVV10 gave after the learned potential's quench.", "known_error": "It was 4% from the measured density (root mean square) in 45 oxide glasses and dense films.", "g_per_cm3": 6.78}, "thermal_conductivity": {"method": "Calculated by the harmonic theory of Allen and Feldman, in r²SCAN+rVV10 without spin, by our plane-wave PAW DFT code. That relaxed the cell's atoms again at its volume, to 0.003 eV/Å, and found its force constants by perturbation theory, at 500 eV and Γ. They were interpolated to 4×4×4 wavevectors, with the long-ranged forces of the Born charges. A mode's diffusivity sums its couplings to the others by the heat flux, and we gave that sum's delta function a Gaussian's standard deviation of 1.1 meV, which is four spacings of the lower half of the modes. The modes have Bose–Einstein statistics, and the structure is frozen at every temperature. Anharmonicity, the long free paths of sound waves, any electrons' heat and a film's interfaces are left out.", "known_error": "It usually reads low, and it failed its check on films. For about 55 bulk oxide glasses at room temperature, it gave a median 0.8 of the measured value, and 0.65 to 1.1 for eight in ten. About a quarter of those were measured as diffusivities, which we multiplied by our own heat capacities. For 19 oxide and nitride films the median was 0.8 too, but that range was 0.5 to 1.6, and it predicted the changes between one laboratory's films no better than assuming none. In–Zn and In–Ga–Zn oxides read 0.45 to 0.75, and no oxide of Hf or Zr could be checked. Other temperatures are nearly unchecked, and the cold values can be much lower still, as Si₃N₄'s was at 100 K.", "at_300_k_w_per_m_k": 0.798, "along_x_y_and_z_at_300_k_w_per_m_k": [0.771, 0.822, 0.802], "by_temperature_w_per_m_k": {"100 K": 0.429, "150 K": 0.575, "200 K": 0.677, "250 K": 0.748, "300 K": 0.798, "400 K": 0.86, "500 K": 0.894, "600 K": 0.914}}, "dielectric_response": {"method": "Perturbation theory in r²SCAN+rVV10 by our DFT code, on a shifted 2×2×2 mesh, with the ions' part from the harmonic modes at Γ. One soft mode can dominate that part in a cell.", "known_error": "These weren't themselves checked against measurements. In 356 oxide cells both constants were a median 2% above those of a method in VASP, whose static constant erred by about 25% against measured oxides. That one was 1.6 to 1.8 times too high for five of nine films with much La or Zr, and only 0.4 to 0.6 of the four highest measured constants, those of Nb₂O₅, SrTa₂O₆, LaLuO₃ and a bismuth borate.", "electronic_dielectric_constant": 4.49, "static_dielectric_constant": 17.3, "mean_born_charges_e": {"In": 3.42, "O": -2.12, "Sn": 4.19, "W": 6.17, "Zn": 2.22}}, "run_times": ["r²SCAN+rVV10 relaxation, perturbation theory with a field and Allen–Feldman sums in our DFT code (100 atoms): 652 s on 16 vCPUs (AMD EPYC)."]}